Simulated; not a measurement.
{"material": "amorphous Hf₄₅Zr₃₇Sc₁₈ oxide", "nominal_atomic_percent": {"Hf": 15.46, "O": 65.64, "Sc": 6.19, "Zr": 12.71}, "how_its_cells_were_made": "The learned potential PET-MAD-S 1.6 cooled 6 melts of about 98 atoms (starting temperature 4200 to 4500 K) at 93 to 99 K/ps, with its pressure corrected to DFT's, to 45% of their starting temperature, and then to 300 K in a few ps. VASP, in r²SCAN+rVV10 without spin, then relaxed each glass's atoms and volume at 0 K. Springs kept the hot anions from pairing. So fast a quench leaves more disorder than a real glass has, and the composition may really crystallise or unmix.", "cell": "Number 3 of 6. One cell's values scatter about the glass's.", "atoms_in_the_cell": {"Hf": 15, "O": 63, "Sc": 6, "Zr": 12}, "structure": {"method": "A learned potential's quench, last relaxed in r²SCAN+rVV10 by our DFT code.", "cubic_cell_side_angstrom": 10.259, "positions_angstrom": {"Hf": [[3.99, 5.54, 9.77], [6.71, 7.79, 1.19], [6.89, 4.15, 8.73], [7.3, 3.79, 2.99], [9.08, 5.64, 5.94], [9.11, 2.7, 0.44], [9.4, 9.75, 1.42], [2.22, 6.49, 4.42], [4.68, 4.55, 6.02], [9.65, 8.73, 7.04], [4.36, 9.47, 9.98], [6.06, 7.72, 7.55], [0.26, 3.26, 3.74], [1.05, 9.44, 4.52], [9.47, 6.79, 9.5]], "O": [[5.23, 3.82, 2.35], [2.87, 8.46, 5.04], [0.26, 1.22, 0.29], [2.71, 0.51, 3.86], [7.79, 5.81, 9.5], [5.65, 9.65, 1.41], [3.99, 1.62, 1.66], [6.23, 8.52, 9.55], [6.12, 4.88, 4.55], [5.62, 7.52, 5.65], [2.63, 3.73, 9.61], [2.98, 5.49, 1.29], [10.11, 1.72, 5.09], [8.01, 7.41, 6.65], [8.77, 4.26, 4.31], [3.59, 4.91, 4.07], [1.02, 2.16, 7.73], [3.52, 7.65, 10.12], [7.44, 5.71, 2.23], [3.09, 6.07, 6.19], [9.05, 2.18, 2.61], [2.04, 3.01, 4.62], [7.62, 1.73, 5.82], [1.37, 10.02, 6.48], [8.64, 6.87, 4.28], [5.42, 6.32, 0.84], [0.79, 5.3, 3.65], [5.78, 10.02, 4.58], [5.99, 7.71, 3.1], [8.13, 2.46, 8.79], [5.64, 3.06, 7.33], [9.71, 4.27, 1.76], [8.04, 9.45, 2.91], [7.98, 0.66, 0.53], [9.32, 0.42, 7.76], [0.99, 8.49, 8.37], [3.22, 9.39, 1.66], [6.64, 9.75, 7.13], [5.53, 1.0, 9.46], [7.23, 3.22, 0.86], [8.77, 7.75, 1.15], [2.83, 0.67, 9.67], [4.2, 8.62, 7.9], [0.55, 6.35, 0.75], [0.22, 4.12, 6.22], [3.9, 1.01, 7.11], [3.12, 3.56, 7.09], [2.42, 6.08, 8.55], [0.69, 7.5, 5.77], [3.5, 7.23, 2.98], [6.66, 1.81, 3.17], [7.99, 4.35, 6.99], [5.4, 5.72, 7.9], [0.93, 7.83, 3.12], [5.13, 3.81, 9.71], [0.37, 0.2, 2.85], [4.61, 2.58, 5.02], [1.7, 2.8, 2.15], [0.03, 4.02, 9.52], [0.94, 9.16, 0.62], [8.73, 8.58, 8.94], [10.09, 6.12, 7.74], [9.16, 9.46, 5.19]], "Sc": [[7.53, 0.12, 8.84], [1.37, 4.38, 0.84], [8.41, 0.9, 4.08], [4.23, 9.16, 3.56], [0.98, 0.34, 8.75], [2.25, 1.7, 6.07]], "Zr": [[6.01, 1.5, 1.31], [9.21, 2.45, 6.88], [2.0, 0.74, 1.55], [2.51, 7.85, 7.17], [9.44, 6.19, 2.56], [5.06, 5.79, 2.86], [4.0, 2.38, 8.69], [1.37, 4.43, 7.94], [5.69, 1.12, 6.08], [3.61, 2.85, 3.32], [7.24, 8.33, 4.69], [2.16, 7.59, 1.34]]}}, "density": {"method": "The volume that VASP's r²SCAN+rVV10 gave after the learned potential's quench.", "known_error": "It was 4% from the measured density (root mean square) in 45 oxide glasses and dense films.", "g_per_cm3": 7.77}, "thermal_conductivity": {"method": "Calculated by the harmonic theory of Allen and Feldman, in r²SCAN+rVV10 without spin, by our plane-wave PAW DFT code. That relaxed the cell's atoms again at its volume, to 0.003 eV/Å, and found its force constants by perturbation theory, at 500 eV and Γ. They were interpolated to 4×4×4 wavevectors, with the long-ranged forces of the Born charges. A mode's diffusivity sums its couplings to the others by the heat flux, and we gave that sum's delta function a Gaussian's standard deviation of 1.2 meV, which is four spacings of the lower half of the modes. The modes have Bose–Einstein statistics, and the structure is frozen at every temperature. Anharmonicity, the long free paths of sound waves, any electrons' heat and a film's interfaces are left out.", "known_error": "It usually reads low, and it failed its check on films. For about 55 bulk oxide glasses at room temperature, it gave a median 0.8 of the measured value, and 0.65 to 1.1 for eight in ten. About a quarter of those were measured as diffusivities, which we multiplied by our own heat capacities. For 19 oxide and nitride films the median was 0.8 too, but that range was 0.5 to 1.6, and it predicted the changes between one laboratory's films no better than assuming none. In–Zn and In–Ga–Zn oxides read 0.45 to 0.75, and no oxide of Hf or Zr could be checked. Other temperatures are nearly unchecked, and the cold values can be much lower still, as Si₃N₄'s was at 100 K.", "cautions": ["Some of these results are doubtful; see the notes after them."], "at_300_k_w_per_m_k": 1.02, "along_x_y_and_z_at_300_k_w_per_m_k": [1.01, 0.999, 1.06], "by_temperature_w_per_m_k": {"100 K": 0.464, "150 K": 0.674, "200 K": 0.833, "250 K": 0.945, "300 K": 1.02, "400 K": 1.12, "500 K": 1.18, "600 K": 1.21}, "notes_on_the_results": {"cautions": ["In this cell, some interpolated modes away from Γ are imaginary, and are left out."]}}, "dielectric_response": {"method": "Perturbation theory in r²SCAN+rVV10 by our DFT code, on a shifted 2×2×2 mesh, with the ions' part from the harmonic modes at Γ. One soft mode can dominate that part in a cell.", "known_error": "These weren't themselves checked against measurements. In 356 oxide cells both constants were a median 2% above those of a method in VASP, whose static constant erred by about 25% against measured oxides. That one was 1.6 to 1.8 times too high for five of nine films with much La or Zr, and only 0.4 to 0.6 of the four highest measured constants, those of Nb₂O₅, SrTa₂O₆, LaLuO₃ and a bismuth borate.", "electronic_dielectric_constant": 4.91, "static_dielectric_constant": 35.2, "mean_born_charges_e": {"Hf": 5.07, "O": -2.58, "Sc": 3.92, "Zr": 5.24}}, "run_times": ["r²SCAN+rVV10 relaxation, perturbation theory with a field and Allen–Feldman sums in our DFT code (96 atoms): 674 s on 16 vCPUs (AMD EPYC)."]}